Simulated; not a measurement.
{"formula": "LiCa2SiN3", "space_group": "P2_1/c", "property": "spin–orbit splittings at the band edges", "method": {"name": "r²SCAN with spin–orbit coupling", "program": "dft", "known_error": "In our tests on 11 semiconductors with no atom heavier than tellurium, r²SCAN's split-off energies were typically 5% under the measured ones (in Carrier and Wei, arXiv:cond-mat/0403409), while its gaps are usually too narrow, and its spin splittings have had only one test against measurement (Sakano et al., arXiv:1205.3005)."}, "notes": ["The bands, and so the gap, were made self-consistent with spin–orbit coupling, with no atom moved.", "The crystal has an inversion, which with time reversal keeps every level twofold, so no band's spins are split.", "Coordinates of k are in the reciprocal axes of the conventional cell.", "The remaining notes are on the crystal's structure and ground state.", "The gap in r²SCAN is typically 20 to 30% too narrow, by our tests."], "values": {"r²SCAN_gap_without_the_coupling_eV": 3.3, "r²SCAN_gap_with_the_coupling_eV": 3.3, "valence_top_at": "near k = (0.01, 0.36, −0.01)", "conduction_bottom_at": "near k = (0.31, 0, −0.29)", "valence_spin_splitting_meV": 0, "valence_spin_splitting_coefficient_α_eV_Å": 0, "conduction_spin_splitting_meV": 0, "conduction_spin_splitting_coefficient_α_eV_Å": 0}, "structure": {"cell": {"a": 6.214, "b": 5.935, "c": 9.608, "beta": 95.21}, "sites": [["Li", "4e", 0.1698, 0.1365, 0.0861], ["Ca", "4e", 0.0863, 0.6913, 0.169], ["Ca", "4e", 0.4457, 0.1313, 0.8413], ["Si", "4e", 0.3469, 0.5989, 0.9246], ["N", "4e", 0.2362, 0.0254, 0.275], ["N", "4e", 0.2382, 0.6374, 0.4512], ["N", "4e", 0.3562, 0.069, 0.5797]], "relaxed_in": "r²SCAN", "starting_structure": "a calculated one from the Materials Cloud three-dimensional crystals database, as copied in the data set Massive Atomic Diversity"}, "ground_state": {"method": "r²SCAN", "program": "dft", "energy_above_hull_meV_per_atom": 49, "magnetic_order": "none"}, "notes_on_the_results": {"notes": ["Without the coupling, neither edge is a threefold level that lies clear of the other bands, so no split-off energy is given."]}, "run_times": {"this_property": ["r²SCAN+SOC single point with band energies (28 atoms, 24 k-points, with a search for the band edges over many further k-points): 30 s on 16 vCPUs (AMD EPYC)."]}}